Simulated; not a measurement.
{"subject": "A step of wet etching: the Si–C bond of SiF₃–CH(SiH₃)₂, attacked in water by F⁻, with 3 further water molecules", "context": "The cluster is a free molecule that stands for one site of SiC or SiCO, with no lattice to hold it. The etchant is met in ammonium fluoride and buffered HF. Clusters and etchants are crossed systematically, so this needn't be a workable etch, and one step's rate isn't a film's etch rate.", "cluster_smiles": "F[Si:1](F)(F)[CH:2]([SiH3])[SiH3]", "etchant_smiles": "[F-:3]", "numbered_atoms": "1 is the centre, 2 leaves it, and 3 or an atom like it attacks. Protons on N, O, S and halogens are free to move, so the names are of the starting forms.", "total_charge": -1, "method": {"search": "A learned potential (OrbMol-v2), with a correction for the solvent that we fitted to DFT, searched at random for the complexes, intermediates and saddles, with protons passing directly or by way of the other molecules. It kept only paths on which the named etchant breaks the named bond, though a water may bind the centre too, and which leave the cluster's other bonds whole. So an attack by another of the molecules, on another bond or on a capping group may be faster. Most of that search ran on a quicker network that we taught to copy the potential, which then refined the lowest. All structures are closed shells, so no path by way of radicals, or of the solid's own electrons and holes, was searched.", "structures_and_vibrations": "B3LYP-D4 in PySCF, in a C-PCM continuum of water with SMD's radii (but at least 2 Å for metals), then converged the lowest candidates, followed each saddle downhill to both its ends by relaxations in short steps, and gave the vibrations, by differences of its forces. Its basis is def2-SVP on H to F, and def2-TZVP on heavier atoms without the main groups' f functions, with diffuse functions on N, chalcogens and halogens. Every structure, vibration and energy here is from DFT or beyond. ", "energies": "Final energies are single points by PySCF, in the def2-TZVPD basis with density fitting, in SMD's continuum of water at 25 °C, with SMD18's radii for Br and I and at least 2 Å for each metal. Elements past Kr have def2's scalar-relativistic core potentials, and there is no other relativity, no spin–orbit coupling and no counterpoise correction. The second continuum is C-PCM, with 1.2 times the van der Waals radii (1.32 Å for H, and at least 2.4 Å for metals) and no surface tensions. The values in a vacuum are on the same structures. There most ions with two or more negative charges don't bind their last electrons, which only the basis holds in. CCSD(T) is a composite estimate of its basis limit in a vacuum, with ωB97M-V's solvation energy added: Hartree–Fock in quadruple zeta, MP2's correlation extrapolated from triple and quadruple zeta (both by PySCF), and Psi4's DLPNO-CCSD(T) less its local MP2 in triple zeta, with its normal cut-offs, but for a tight one on pairs and looser ones on triples. The bases are jun-cc-pV(n+d)Z for H, B to F and Al to Cl, cc-pwCVnZ for the d block, and aug-cc-pwCVnZ less its highest diffuse shell for the heavier p block, with core potentials from Cu on. The d block's outer cores and the heavier p block's d shells are correlated, and other cores are frozen. On 14 small reactions of ours, the local approximation was 0.014 eV (0.6% of their mean size) from canonical CCSD(T) on average, and at most 0.04 eV (3%), and bound every complex a little too weakly.", "charges_and_bond_orders": "Charges, Wiberg's bond orders (both in intrinsic atomic orbitals) and frontier levels are ωB97M-V's in SMD. Atoms are numbered by their lines in that point's own structure, and angles are in degrees.", "free_energies": "A free energy adds to each method's energy the zero-point and thermal terms of a rigid rotor and harmonic oscillator, with Grimme's free-rotor entropy for soft modes, at 1 mol/L. Each state is the lowest arrangement that was found for it, with no symmetry number or entropy of conformers, so values are for one bond. Changes of conformer and of hydrogen bonds, the moves of protons away from an intermediate's centre or within the reactants' and products' complexes, and a metal's uptake of water are all taken to be fast.", "barriers_and_rates": "The barrier is the largest rise in free energy along the path, from the separate reactants, their complex, or any intermediate that is reached before that rise's top. B3LYP-D4, with estimated thermal terms, judges which minima off the path are so reached. But where such a minimum seemed deep enough to raise the barrier, and its way in lay within about 30 kJ/mol of that top, ωB97M-V at 25 °C settles it for all methods. Every method's barrier is along the path that is lowest by ωB97M-V, which needn't be its own lowest. Rates are Eyring's, with no tunnelling or recrossing. The continuum is that of pure water at 25 °C at every temperature, which is a rough stand-in for a hot or concentrated bath, and its own entropy is counted in the energy. Bringing molecules together costs a gas's entropy here, so a barrier from the separate reactants probably grows too fast with temperature, by roughly 15 kJ/mol in 100 K, and these rates give no reliable activation energy."}, "known_errors": "These calculations missed their check against measurements, in every method. On 31 measured rates of molecules in water, ωB97M-V's barriers are 13 kJ/mol (17%) off on average, which is over a hundredfold in rate. It orders 49 of 53 clearly different pairs of molecules' rates rightly, but its differences are about as far off as the measured ones are large. Against 19 etch rates of Si, Ge and their compounds, each taken as one site's barrier, it's 27 kJ/mol (30%) off, and orders only 16 of 21 clear pairs rightly, so it doesn't predict selectivities. Its 22 activation energies are 30 kJ/mol (51%) too low on average. No molecule tested an oxidation, fluoride's attack on Si, or any bond of Si or Ge but Si–O, and nothing tested HfO₂, ZrO₂, a low-k film or any III–V compound but AlN. In our own tests, three new searches in place of the one, with an earlier and less thorough way of following them up, moved 102 barriers by 4 kJ/mol (6%) on average, 13 of them by over 10, and by at most 26. Converging and vibrating the structures again in a triple-zeta basis on every atom moved 21 smaller cases' barriers by 1.2 kJ/mol (1.4%) on average, and by at most 4. The forces leave out the grid's response. Adding it, on a finer grid, moved 34 structures' free energies by 0.3 kJ/mol on average (0.4% of a typical barrier), and by at most 3.", "separate_reactants": {"about": "The zero of every level is the cluster alone at 1 mol/L, and the etchant together with its waters at 1 mol/L, each in the continuum.", "cluster": {"centre": "Si2", "centre's_charge": 2.03, "centre's_neighbours": [{"atoms": "Si2–C5", "group": "CH(Si)(Si), which leaves", "length_ang": 1.813, "bond_order": 0.82, "charge": -1.34}, {"atoms": "Si2–F1", "group": "F", "length_ang": 1.596, "bond_order": 0.66, "charge": -0.57, "hydrogen_bonds_accepted": 0, "angle_from_the_leaving_atom": 113}, {"atoms": "Si2–F3", "group": "F", "length_ang": 1.597, "bond_order": 0.66, "charge": -0.57, "hydrogen_bonds_accepted": 0, "angle_from_the_leaving_atom": 114}, {"atoms": "Si2–F4", "group": "F", "length_ang": 1.598, "bond_order": 0.65, "charge": -0.57, "hydrogen_bonds_accepted": 0, "angle_from_the_leaving_atom": 113}], "highest_filled_eV": -11.212, "lowest_empty_eV": 0.813}, "etchant_with_its_waters": {"molecules": "F⁻ + 3 H₂O", "highest_filled_eV": -11.043, "imaginary_modes_counted_as_real_per_cm": ["44i"]}}, "mechanism": "associative: the centre takes a new group, and the bond breaks afterwards", "lowest_path_found": [{"point": "the reactants' complex", "molecules": "Si₃CH₇F₃ + F⁻ + 3 H₂O", "free_energy_at_25_C_kJ_per_mol": {"ωB97M-V": 33.9, "PBE0-D3(BJ)": 36.0, "r²SCAN-D4": 31.7, "LC-ωPBE-D3(BJ)": 36.5, "CCSD(T)": 38.9, "ωB97M-V in C-PCM": 39.6}, "energy_without_thermal_terms_by_ωB97M-V_kJ_per_mol": -32.2, "centre": "Si2", "centre's_charge": 2.01, "centre's_neighbours": [{"atoms": "Si2–C5", "group": "CH(Si)(Si), which leaves", "length_ang": 1.811, "bond_order": 0.82, "charge": -1.33}, {"atoms": "Si2–F1", "group": "F", "length_ang": 1.598, "bond_order": 0.66, "charge": -0.56, "hydrogen_bonds_accepted": 0, "angle_from_the_leaving_atom": 114}, {"atoms": "Si2–F3", "group": "F", "length_ang": 1.597, "bond_order": 0.66, "charge": -0.56, "hydrogen_bonds_accepted": 0, "angle_from_the_leaving_atom": 115}, {"atoms": "Si2–F4", "group": "F", "length_ang": 1.602, "bond_order": 0.65, "charge": -0.57, "hydrogen_bonds_accepted": 0, "angle_from_the_leaving_atom": 112}]}, {"point": "saddle 1", "what": "Between the two ends of its descents, Si2–F8 forms and Si2–O11 forms.", "unstable_mode_per_cm": "92i", "that_mode_mostly_changes": ["Si2–F8"], "free_energy_at_25_C_kJ_per_mol": {"ωB97M-V": 78.9, "PBE0-D3(BJ)": 90.5, "r²SCAN-D4": 78.0, "LC-ωPBE-D3(BJ)": 86.0, "CCSD(T)": 90.3, "ωB97M-V in C-PCM": 86.2}, "energy_without_thermal_terms_by_ωB97M-V_kJ_per_mol": 11.8, "centre": "Si2", "centre's_charge": 1.93, "centre's_neighbours": [{"atoms": "Si2–C5", "group": "CH(Si)(Si), which leaves", "length_ang": 1.861, "bond_order": 0.74, "charge": -1.31}, {"atoms": "Si2–F1", "group": "F", "length_ang": 1.633, "bond_order": 0.59, "charge": -0.59, "hydrogen_bonds_accepted": 0, "angle_from_the_leaving_atom": 109}, {"atoms": "Si2–F3", "group": "F", "length_ang": 1.653, "bond_order": 0.57, "charge": -0.61, "hydrogen_bonds_accepted": 0, "angle_from_the_leaving_atom": 102}, {"atoms": "Si2–F4", "group": "F", "length_ang": 1.629, "bond_order": 0.6, "charge": -0.59, "hydrogen_bonds_accepted": 0, "angle_from_the_leaving_atom": 108}, {"atoms": "Si2–F8", "group": "F", "length_ang": 2.797, "bond_order": 0.09, "charge": -0.71, "hydrogen_bonds_accepted": 2, "angle_from_the_leaving_atom": 178}, {"atoms": "Si2–O11", "group": "OH₂", "length_ang": 2.025, "bond_order": 0.32, "charge": -0.67, "hydrogen_bonds_accepted": 0, "angle_from_the_leaving_atom": 95}], "other_imaginary_modes_counted_as_real_per_cm": ["7i"]}, {"point": "intermediate 1", "what": "an adduct", "molecules": "Si₃CH₉OF₄⁻ + 2 H₂O", "free_energy_at_25_C_kJ_per_mol": {"ωB97M-V": -2.9, "PBE0-D3(BJ)": 13.2, "r²SCAN-D4": -2.8, "LC-ωPBE-D3(BJ)": 9.1, "CCSD(T)": 9.8, "ωB97M-V in C-PCM": -7.0}, "energy_without_thermal_terms_by_ωB97M-V_kJ_per_mol": -87.9, "centre": "Si2", "centre's_charge": 1.89, "centre's_neighbours": [{"atoms": "Si2–C5", "group": "CH(Si)(Si), which leaves", "length_ang": 1.922, "bond_order": 0.66, "charge": -1.28}, {"atoms": "Si2–F1", "group": "F", "length_ang": 1.735, "bond_order": 0.47, "charge": -0.62, "hydrogen_bonds_accepted": 1, "angle_from_the_leaving_atom": 94}, {"atoms": "Si2–F3", "group": "F", "length_ang": 1.702, "bond_order": 0.5, "charge": -0.64, "hydrogen_bonds_accepted": 0, "angle_from_the_leaving_atom": 98}, {"atoms": "Si2–F4", "group": "F", "length_ang": 1.702, "bond_order": 0.51, "charge": -0.65, "hydrogen_bonds_accepted": 0, "angle_from_the_leaving_atom": 97}, {"atoms": "Si2–F8", "group": "F", "length_ang": 1.704, "bond_order": 0.5, "charge": -0.64, "hydrogen_bonds_accepted": 0, "angle_from_the_leaving_atom": 97}, {"atoms": "Si2–O9", "group": "OH₂", "length_ang": 2.016, "bond_order": 0.34, "charge": -0.69, "hydrogen_bonds_accepted": 0, "angle_from_the_leaving_atom": 179}]}, {"point": "saddle 2", "what": "Between the two ends of its descents, Si2–C5 breaks and H24 moves from O9 to C5.", "unstable_mode_per_cm": "1054i", "that_mode_mostly_changes": ["C5–H24", "O9–H24"], "free_energy_at_25_C_kJ_per_mol": {"ωB97M-V": 99.7, "PBE0-D3(BJ)": 102.5, "r²SCAN-D4": 85.3, "LC-ωPBE-D3(BJ)": 111.7, "CCSD(T)": 111.4, "ωB97M-V in C-PCM": 94.4}, "energy_without_thermal_terms_by_ωB97M-V_kJ_per_mol": 30.1, "centre": "Si2", "centre's_charge": 2.0, "centre's_neighbours": [{"atoms": "Si2–C5", "group": "CH(Si)(Si), which leaves", "length_ang": 2.448, "bond_order": 0.22, "charge": -1.32}, {"atoms": "Si2–F1", "group": "F", "length_ang": 1.691, "bond_order": 0.51, "charge": -0.61, "hydrogen_bonds_accepted": 1, "angle_from_the_leaving_atom": 85}, {"atoms": "Si2–F3", "group": "F", "length_ang": 1.662, "bond_order": 0.56, "charge": -0.62, "hydrogen_bonds_accepted": 0, "angle_from_the_leaving_atom": 90}, {"atoms": "Si2–F4", "group": "F", "length_ang": 1.649, "bond_order": 0.57, "charge": -0.62, "hydrogen_bonds_accepted": 0, "angle_from_the_leaving_atom": 171}, {"atoms": "Si2–F8", "group": "F", "length_ang": 1.669, "bond_order": 0.54, "charge": -0.62, "hydrogen_bonds_accepted": 0, "angle_from_the_leaving_atom": 86}, {"atoms": "Si2–O9", "group": "OH₂", "length_ang": 1.81, "bond_order": 0.47, "charge": -0.79, "hydrogen_bonds_accepted": 0, "angle_from_the_leaving_atom": 74}], "other_changing_bonds": [{"atoms": "C5–H24", "length_ang": 1.543, "bond_order": 0.29}, {"atoms": "O9–H24", "length_ang": 1.136, "bond_order": 0.49}]}, {"point": "the products' complex", "molecules": "SiHOF₄⁻ + Si₂CH₈ + 2 H₂O", "free_energy_at_25_C_kJ_per_mol": {"ωB97M-V": -98.3, "PBE0-D3(BJ)": -84.8, "r²SCAN-D4": -100.6, "LC-ωPBE-D3(BJ)": -86.4, "CCSD(T)": -94.9, "ωB97M-V in C-PCM": -102.5}, "energy_without_thermal_terms_by_ωB97M-V_kJ_per_mol": -172.5, "centre": "Si2", "centre's_charge": 2.03, "centre's_neighbours": [{"atoms": "Si2–C5", "group": "CH₂(Si)(Si), which leaves", "length_ang": 4.075, "bond_order": 0, "charge": -1.07}, {"atoms": "Si2–F1", "group": "F", "length_ang": 1.64, "bond_order": 0.58, "charge": -0.61, "hydrogen_bonds_accepted": 0}, {"atoms": "Si2–F3", "group": "F", "length_ang": 1.641, "bond_order": 0.59, "charge": -0.61, "hydrogen_bonds_accepted": 0}, {"atoms": "Si2–F4", "group": "F", "length_ang": 1.726, "bond_order": 0.48, "charge": -0.62, "hydrogen_bonds_accepted": 1}, {"atoms": "Si2–F8", "group": "F", "length_ang": 1.689, "bond_order": 0.52, "charge": -0.65, "hydrogen_bonds_accepted": 0}, {"atoms": "Si2–O9", "group": "OH", "length_ang": 1.643, "bond_order": 0.75, "charge": -0.94, "hydrogen_bonds_accepted": 0}]}], "barrier": {"at_25_C_kJ_per_mol": {"ωB97M-V": 117.6, "PBE0-D3(BJ)": 110.4, "r²SCAN-D4": 102.7, "LC-ωPBE-D3(BJ)": 120.7, "CCSD(T)": 124.7, "ωB97M-V in C-PCM": 115.8}, "range_over_the_methods_kJ_per_mol": 22.0, "that_range_as_percent_of_ωB97M-V's_barrier": 19, "by_ωB97M-V_it_runs": "from intermediate 2, a side well that is reached more easily than that top, to saddle 2", "its_parts_by_ωB97M-V_kJ_per_mol": {"energy_in_a_vacuum": 114.1, "the_continuum": 4.8, "zero_point_energy": -8.2, "thermal_enthalpy": -5.2, "minus_T_times_entropy": 12.2}, "the_same_rise_by_the_structures'_B3LYP-D4_kJ_per_mol": 130.3}, "rates": [{"celsius": 25, "barrier_by_ωB97M-V_kJ_per_mol": 117.6, "log10_of_the_rate_per_second_with_1_mol_per_L_of_etchant": {"ωB97M-V": -7.8, "PBE0-D3(BJ)": -6.5, "r²SCAN-D4": -5.2, "LC-ωPBE-D3(BJ)": -8.4, "CCSD(T)": -9.1, "ωB97M-V in C-PCM": -7.5}, "log10_of_the_dilute_rate_constant_from_the_separate_reactants_by_ωB97M-V_L_per_mol_s": -4.7}, {"celsius": 80, "barrier_by_ωB97M-V_kJ_per_mol": 119.5, "log10_of_the_rate_per_second_with_1_mol_per_L_of_etchant": {"ωB97M-V": -4.8, "PBE0-D3(BJ)": -4.1, "r²SCAN-D4": -2.6, "LC-ωPBE-D3(BJ)": -5.5, "CCSD(T)": -5.8, "ωB97M-V in C-PCM": -4.5}}], "other_minima": [{"point": "intermediate 2", "what": "an adduct", "molecules": "Si₃CH₇F₄⁻ + 3 H₂O", "free_energy_at_25_C_kJ_per_mol": {"ωB97M-V": -17.9, "PBE0-D3(BJ)": -7.9, "r²SCAN-D4": -17.4, "LC-ωPBE-D3(BJ)": -9.1, "CCSD(T)": -13.3, "ωB97M-V in C-PCM": -21.4}, "energy_without_thermal_terms_by_ωB97M-V_kJ_per_mol": -88.8, "centre": "Si2", "centre's_charge": 1.93, "centre's_neighbours": [{"atoms": "Si2–C5", "group": "CH(Si)(Si), which leaves", "length_ang": 1.864, "bond_order": 0.74, "charge": -1.3}, {"atoms": "Si2–F1", "group": "F", "length_ang": 1.644, "bond_order": 0.6, "charge": -0.6, "hydrogen_bonds_accepted": 0, "angle_from_the_leaving_atom": 121}, {"atoms": "Si2–F3", "group": "F", "length_ang": 1.64, "bond_order": 0.61, "charge": -0.59, "hydrogen_bonds_accepted": 0, "angle_from_the_leaving_atom": 122}, {"atoms": "Si2–F4", "group": "F", "length_ang": 1.737, "bond_order": 0.47, "charge": -0.62, "hydrogen_bonds_accepted": 1, "angle_from_the_leaving_atom": 93}, {"atoms": "Si2–F8", "group": "F", "length_ang": 1.719, "bond_order": 0.5, "charge": -0.62, "hydrogen_bonds_accepted": 1, "angle_from_the_leaving_atom": 94}]}], "net_reaction": {"about": "That bond's reaction with the neutral reagent, between separate molecules in the continuum with no explicit water, each at 1 mol/L but for water, which is pure. Against eight measured equilibria, ωB97M-V's net reactions are 28 kJ/mol (109%) too favourable for the four in which HF replaces a borate's OH, and 6 (47%) off on average for the rest. Against the NBS tables (Wagman et al., J. Phys. Chem. Ref. Data 11, Suppl. 2, 1982), ωB97M-V in SMD hydrates a lone HF 14 kJ/mol (43%) too weakly, and a water 4 kJ/mol (16%) too strongly, which by itself makes the side with HF too high.", "smiles": "F + F[Si](F)(F)C([SiH3])[SiH3] >> F[Si](F)(F)F + [SiH3]C[SiH3]", "free_energy_at_25_C_kJ_per_mol": {"ωB97M-V": -94.7, "PBE0-D3(BJ)": -88.4, "r²SCAN-D4": -102.7, "LC-ωPBE-D3(BJ)": -84.6, "CCSD(T)": -99.7, "ωB97M-V in C-PCM": -97.0}, "energy_without_thermal_terms_by_ωB97M-V_kJ_per_mol": -87.6}, "other_saddles_or_held_points": {"about": "These are the structures' own B3LYP-D4 energies, with no thermal terms, above the reactants' complex. None is on the paths above.", "list": [{"between": ["the reactants' complex", "intermediate 2"], "is_a_saddle": false, "energy_kJ_per_mol": 2.3, "changing_bonds_ang": ["Si–F 3.28"]}, {"between": ["the products' complex", "intermediate 2"], "is_a_saddle": true, "energy_kJ_per_mol": 97.2, "changing_bonds_ang": ["Si–C 2.33", "Si–O 1.88", "C–H 1.51", "O–H 1.16"]}]}, "starts_in_the_search": 8163, "series": ["SiF₃ bound to a bridging C, in which what changes is the group that leaves", "SiF₃–CH(SiH₃)₂ with each etchant"], "structures_ang": {"the separate cluster": ["F -2.246 0.383 -1.869", "Si -1.217 0.992 -0.812", "F -0.746 2.385 -1.434", "F -2.096 1.377 0.466", "C 0.151 -0.126 -0.408", "Si 1.601 0.713 0.488", "Si -0.382 -1.702 0.511", "H 0.547 -0.469 -1.385", "H 2.512 -0.337 1.004", "H 1.081 1.512 1.625", "H 2.333 1.600 -0.446", "H 0.677 -2.722 0.339", "H -0.549 -1.396 1.952", "H -1.665 -2.212 -0.031"], "the reactants' complex": ["F 1.152 0.038 2.577", "Si 0.127 -1.004 1.930", "F 0.910 -2.393 1.845", "F -0.978 -1.251 3.063", "C -0.604 -0.427 0.377", "Si -1.982 0.855 0.607", "Si -1.166 -1.809 -0.791", "F 1.765 1.210 -1.161", "O 2.872 -0.931 -0.208", "O 1.262 2.787 0.840", "O 0.026 0.925 -3.060", "H 0.208 0.109 -0.153", "H -3.275 0.160 0.829", "H -2.071 1.667 -0.629", "H -1.709 1.734 1.769", "H 0.007 -2.422 -1.457", "H -1.892 -2.849 -0.022", "H -2.084 -1.243 -1.808", "H 2.448 -0.119 -0.600", "H 2.423 -1.674 -0.637", "H 1.453 2.173 0.077", "H 1.256 2.212 1.619", "H 0.678 1.045 -2.315", "H -0.824 1.206 -2.692"], "saddle 1": ["F 0.868 0.697 -0.664", "Si -0.162 0.032 0.415", "F -1.031 1.427 0.592", "F -0.238 -0.349 1.997", "C -1.361 -1.062 -0.497", "Si -3.154 -0.718 -0.049", "Si -1.107 -1.054 -2.358", "F 1.700 1.607 1.785", "O 3.862 0.326 1.373", "O 1.468 3.784 0.481", "O 1.317 -1.351 0.480", "H -1.172 -2.105 -0.183", "H -3.334 -0.556 1.416", "H -4.003 -1.855 -0.493", "H -3.651 0.508 -0.724", "H 0.244 -1.559 -2.713", "H -1.263 0.315 -2.911", "H -2.114 -1.928 -3.015", "H 3.558 -0.532 1.044", "H 2.117 4.391 0.864", "H 1.148 -2.164 0.987", "H 1.573 2.927 1.003", "H 1.728 -1.617 -0.361", "H 3.007 0.835 1.533"], "intermediate 1": ["F -1.497 -0.177 0.340", "Si 0.140 -0.713 0.546", "F 0.648 0.910 0.495", "F -0.458 -2.240 1.003", "C 0.388 -1.113 -1.318", "Si 1.798 -2.283 -1.655", "Si 0.482 0.403 -2.397", "F 1.699 -1.176 1.054", "O -0.165 -0.289 2.493", "O -1.169 2.118 3.008", "O -2.326 2.364 0.537", "H -0.520 -1.649 -1.654", "H 1.750 -3.510 -0.816", "H 3.129 -1.647 -1.461", "H 1.773 -2.752 -3.073", "H 0.425 0.033 -3.844", "H 1.756 1.151 -2.219", "H -0.640 1.351 -2.170", "H -0.534 0.625 2.689", "H -0.464 2.769 3.147", "H -1.582 2.361 2.141", "H -0.769 -0.926 2.906", "H -1.856 2.933 -0.091", "H -2.008 1.453 0.341"], "saddle 2": ["F -1.798 0.073 -0.537", "Si -1.446 0.542 1.049", "F -2.420 -0.680 1.615", "F -2.554 1.764 1.042", "C 0.418 -1.034 0.876", "Si 1.269 -1.252 2.506", "Si 1.472 -1.464 -0.588", "F -0.903 0.848 2.597", "O -0.033 1.502 0.450", "O -1.300 0.435 -3.208", "O 0.151 2.439 -2.022", "H -0.408 -1.763 0.817", "H 0.324 -1.579 3.607", "H 2.025 -0.030 2.902", "H 2.284 -2.353 2.503", "H 0.761 -1.236 -1.878", "H 2.711 -0.635 -0.626", "H 1.921 -2.888 -0.600", "H -0.349 1.796 -2.583", "H -0.690 -0.257 -3.507", "H -0.030 1.843 -0.498", "H -1.535 0.175 -2.295", "H -0.300 3.289 -2.141", "H 0.430 0.467 0.517"], "the products' complex": ["F -2.536 0.490 1.462", "Si -1.774 1.914 1.170", "F -2.749 3.212 0.934", "F -1.910 1.575 -0.517", "C 0.070 -1.624 0.345", "Si 1.005 -1.194 1.909", "Si 1.081 -2.420 -1.012", "F -1.763 2.237 2.828", "O -0.138 2.044 1.103", "O 1.397 1.621 -1.143", "O -0.618 0.505 -2.658", "H -0.754 -2.309 0.614", "H 0.116 -0.600 2.938", "H 2.111 -0.244 1.628", "H 1.609 -2.425 2.490", "H 1.715 -3.676 -0.527", "H 0.240 -2.759 -2.189", "H 2.166 -1.509 -1.463", "H -0.858 1.019 -3.444", "H 2.063 0.953 -0.920", "H 0.326 1.881 0.248", "H 0.796 1.177 -1.788", "H -1.205 0.840 -1.948", "H -0.390 -0.709 -0.059"], "intermediate 2": ["F -0.888 1.127 -0.496", "Si 0.014 0.081 0.397", "F -0.646 -1.380 0.744", "F 0.577 -0.597 -1.100", "C 1.737 0.531 0.946", "Si 3.027 -0.778 0.563", "Si 2.261 2.205 0.274", "F -0.740 0.712 1.807", "O -3.557 0.413 1.526", "O -3.748 -1.111 -0.822", "O -1.593 -1.503 -2.528", "H 1.723 0.662 2.043", "H 4.181 -0.610 1.486", "H 3.545 -0.653 -0.823", "H 2.499 -2.154 0.746", "H 2.207 2.222 -1.210", "H 3.656 2.510 0.686", "H 1.379 3.284 0.789", "H -3.580 -0.120 0.700", "H -2.608 0.551 1.700", "H -4.021 -2.009 -0.581", "H -2.967 -1.237 -1.413", "H -1.692 -0.963 -3.327", "H -0.767 -1.183 -2.109"]}, "run_times": ["search by a learned potential (OrbMol-v2) plus a model of solvation (24 atoms): 738 s on 32 vCPUs (AMD EPYC).", "convergence of saddles, with the descents to their ends, by B3LYP-D4 in C-PCM water, in PySCF, 4 runs (24 atoms): 573 to 1,058 s each on 8 vCPUs (AMD EPYC, Intel Xeon).", "relaxation of the lowest candidates by B3LYP-D4 in C-PCM water, in PySCF, 4 runs (24 atoms): 288 to 365 s each on 8 vCPUs (AMD EPYC, Intel Xeon).", "vibrations by B3LYP-D4 in C-PCM water, in PySCF, 7 runs (14 to 24 atoms): 126 to 841 s each on 16 vCPUs (AMD EPYC, Intel Xeon).", "def2-TZVPD single points in PySCF, in four functionals in SMD water, and in ωB97M-V also in C-PCM and a vacuum, 12 runs (2 to 24 atoms): 11 to 839 s each on 4 vCPUs (AMD EPYC, Intel Xeon).", "search by a learned potential (OrbMol-v2) plus a model of solvation, 3 runs (10 to 14 atoms): 22 to 170 s each on 16 vCPUs (AMD EPYC, Intel Xeon).", "relaxation of the lowest candidates by B3LYP-D4 in C-PCM water, in PySCF, 5 runs (2 to 14 atoms): 12 to 149 s each on 4 vCPUs (AMD EPYC, Intel Xeon).", "vibrations by B3LYP-D4 in C-PCM water, in PySCF, 4 runs (2 to 11 atoms): 7 to 106 s each on 4 vCPUs (AMD EPYC, Intel Xeon).", "search by a learned potential (OrbMol-v2) plus a model of solvation, 2 runs (2 to 5 atoms): 11 to 22 s each on 4 vCPUs (AMD EPYC, Intel Xeon)."]}